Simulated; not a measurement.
{"formula": "CuFe2S3", "space_group": "Pnma", "property": "relaxed structure and ground state", "method": {"name": "B3LYP", "program": "dft", "in_general": "The crystal is relaxed with density functional theory in a plane-wave PAW code, using B3LYP, a hybrid functional that was fitted to molecules, with a fifth of exact exchange, with spin. DFT starts from a learned potential's guess (PET-MAD or PET-OMat) where that lies near the starting structure, and from the starting structure too where the guess goes far. A few collinear magnetic orders are tried wherever a moment survives, and the relaxation keeps the starting symmetry unless such an order lowers it. All this is at 0 K, for perfectly ordered crystals, without zero-point energy, spin–orbit coupling, a Hubbard U or long-range dispersion forces. Here r²SCAN relaxes each crystal first and searches its magnetic orders. B3LYP then relaxes it again on a coarser k-mesh, and its energy is corrected to the usual mesh by the change that r²SCAN shows between the two. In HSE06, where we tested it, that leaves an error of about 2 meV per atom in an insulator, and up to 20 in a metal. Where both functionals give a crystal no moments and a gap of over 0.15 eV, and r²SCAN shows that the coarser mesh displaces its structure, that is corrected in the same way."}, "caution": "Some of these results are doubtful; see the notes after them.", "structure": {"cell": {"a": 6.412, "b": 11.372, "c": 6.614}, "sites": [["Cu", "4c", 0.1312, 0.25, 0.0845], ["Fe", "8d", 0.1428, 0.0866, 0.5825], ["S", "4c", 0.2651, 0.25, 0.4157], ["S", "8d", 0.222, 0.5852, 0.4077]], "relaxed_in": "B3LYP", "starting_structure": "a measured one from the Crystallography Open Database", "before_relaxation": {"space_group": "Pnma", "cell": {"a": 6.22, "b": 11.1, "c": 6.46}, "sites": [["Cu", "4c", 0.1227, 0.25, 0.0836], ["Fe", "8d", 0.1366, 0.0871, 0.5852], ["S", "4c", 0.2577, 0.25, 0.4143], ["S", "8d", 0.233, 0.5846, 0.4116]]}}, "values": {"volume_Å3_per_atom": 20.09, "density_g_per_cm3": 3.74, "formation_energy_eV_per_atom": -0.697, "band_gap_eV": 2.22, "least_direct_gap_eV": 2.23, "magnetic_order": "antiferromagnetic", "net_spin_moment_μB_per_formula_unit": 0.0, "largest_atomic_spin_moment_μB": 3.49}, "measured": ["Measured at an unlisted temperature: a = 6.220 Å, b = 11.100 Å and c = 6.460 Å (McCammon et al., American Mineralogist 77, 937, 1992; COD 9001495). The relaxed volume is 8.1% larger. In the measured cell, the relaxed fractional coordinates put every atom within 0.08 Å of its measured place."], "notes_on_the_results": {"notes": ["Relaxed CuFe₂S₃: space group Pnma, 24 atoms in the primitive cell, 20.09 Å³ per atom, 3.74 g/cm³", "Neighbours: Cu has 4 S (2 at 2.35 and 2 at 2.40 Å) [CuS₄ tetrahedron, angles 103 to 113°]. Fe has 4 S at 2.30 to 2.34 Å and 1 Fe at 2.90 Å [FeS₄ tetrahedron, angles 103 to 112°]. S1 has 2 Fe at 2.30 Å and 2 Cu at 2.35 Å. S2 has 3 Fe (1 at 2.32, 1 at 2.33 and 1 at 2.34 Å) and 1 Cu at 2.40 Å. The shortest Cu–Fe distance is 3.78 Å and Cu–Cu 3.88 Å.", "Formation energy: −0.697 eV per atom, from fcc Cu (space group Fm-3m), ferromagnetic bcc Fe (space group Im-3m) and orthorhombic S₈ (space group Fddd).", "Magnetism: antiferromagnetic, with no net moment. Spins are parallel out to 2.90 Å, and opposed in all of the Fe–Fe pairs at 3.72 Å and in all at 3.90 Å. The moments within atomic spheres, whose radii are about 0.4 of each atom's shortest bond and so grow with it, are Fe ±3.49, S2 ±0.07 μB. r²SCAN searched the magnetic orders from 36 collinear starts, and its best with opposed spins was then relaxed in B3LYP, as were parallel spins. In B3LYP it lies 271 meV per Fe below them. On B3LYP's own k-mesh, which can miss the band edges, the parallel state's gap is 0.83 eV, against this one's 2.23. In r²SCAN itself, the best order with opposed spins lies 380 meV per Fe below parallel spins. The parallel state has little or no gap there.", "r²SCAN had relaxed the crystal to 18.38 Å³ per atom.", "In our tests HSE06 gave gaps of over 1 eV to several magnetic chalcogenides of V to Ni that may really be metals. So this one's gap may be false too, and its energy and structure are less sure than usual.", "Band gap (B3LYP): 2.22 eV, indirect, from the zone-boundary point k = (0, 0.5, 0.5) to the zone-boundary point k = (0.5, 0, 0.5). The least direct gap is 2.23 eV, at the zone-boundary point k = (0, 0.5, 0.5). On this structure r²SCAN's gap is 0.85 eV, and direct. Here k is in the reciprocal axes of the conventional cell."], "on_the_method": {"caveats": ["In our tests HSE06 gave gaps of over 1 eV to several magnetic chalcogenides of V to Ni that may really be metals. So this one's gap may be false too, and its energy and structure are less sure than usual."]}}, "run_times": {"this_calculation": ["r²SCAN single point, 4 runs (24 atoms): from 21 s (18 k-points, spin-polarised) to 29 s (24 k-points, spin-polarised) on 4 vCPUs (AMD EPYC), summing to 1.7 min.", "r²SCAN single point, 38 runs (spin-polarised): from 19 s to 2.7 min (both of those: 24 atoms, 72 k-points, light settings) on 16 vCPUs, summing to 40 min.", "r²SCAN relaxation, 3 runs (24 atoms, spin-polarised): from 26 s (48 k-points, 5 steps) to 41 s (48 k-points, 6 steps) on 16 vCPUs (AMD EPYC), summing to 98 s.", "r²SCAN single point, 3 runs (24 atoms, 72 k-points, spin-polarised, light settings): 57 s to 1.8 min each on 16 vCPUs, summing to 3.7 min.", "B3LYP single point, 3 runs (24 atoms, 18 k-points, spin-polarised): 1.7 to 2.5 min each on 16 vCPUs, summing to 5.9 min.", "PBEsol+U single point, 3 runs (24 atoms, 8 k-points, spin-polarised): 10 to 17 s each on 4 vCPUs (AMD EPYC), summing to 39 s.", "B3LYP single point, 2 runs (24 atoms, 18 k-points, spin-polarised): 16 to 17 min each on 16 vCPUs.", "PBEsol+U search for the lowest filling of the orbitals (24 atoms, 8 k-points, spin-polarised, light settings): 1.7 min on 4 vCPUs (AMD EPYC).", "B3LYP relaxation, 2 runs (24 atoms, 18 k-points, spin-polarised): 3.6 min (5 steps) and 6.5 min (6 steps) on 16 vCPUs.", "r²SCAN single point with band energies, 2 runs (24 atoms, 90 k-points, spin-polarised): 46 s (bands at 28 k-points) and 83 s (bands at 93 k-points) on 16 vCPUs.", "B3LYP single point with band energies (24 atoms, 18 k-points, bands at 4 k-points, spin-polarised): 1.8 min on 16 vCPUs (AMD EPYC).", "Together these used 27 vCPU-hours."]}}